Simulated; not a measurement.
{"formula": "Cs2RbFeCl6", "space_group": "Fm-3m", "property": "effective masses", "method": {"name": "r²SCAN+U+rVV10 without spin–orbit coupling or phonons, as the bare bands' conductivity masses, averaged over each edge's carriers at 300 K", "program": "The DFT code and BoltzTraP2 26.3.1"}, "notes": ["The distance to the next band is the least at one k-point, among the states within 0.1 eV of the edge.", "The masses are averaged over magnetic domains.", "Spin–orbit coupling splits a degenerate valence top, and in our tests on nine cubic crystals made the holes' density-of-states mass 1.8 times lighter.", "The moments are held in their order, which a real crystal may have lost at 300 K. Another order, even of nearly the same energy, can halve or double a heavy mass.", "These masses can depend strongly on the U, and with the same U two codes differed by a quarter in one of our tests. Real carriers in such a crystal may hop as small polarons, which are left out.", "The remaining notes are on the crystal's structure and ground state.", "In our tests on five chlorides and bromides, the gap in r²SCAN with a U was up to 1.5 eV too narrow.", "r²SCAN+U+rVV10 can choose the wrong magnetic order, or give one to a crystal that really has none."], "caution": "Some of these results are doubtful; see the notes after them.", "values": {"electron_mass_mₑ": 34, "electron_density_of_states_mass_mₑ": 24, "effective_density_of_conduction_states_at_300_K_per_cm3": 2.9e+21, "distance_to_the_next_conduction_band_of_its_spin_eV": 0.0, "hole_mass_mₑ": 7.1, "hole_density_of_states_mass_mₑ": 15, "effective_density_of_valence_states_at_300_K_per_cm3": 1.5e+21, "distance_to_the_next_valence_band_of_its_spin_eV": 0.0}, "structure": {"cell": {"a": 10.841}, "sites": [["Cs", "8c", 0.25, 0.25, 0.25], ["Rb", "4a", 0, 0, 0], ["Fe", "4b", 0.5, 0.5, 0.5], ["Cl", "24e", 0.2799, 0, 0]], "relaxed_in": "r²SCAN+U+rVV10 (U = 2.5 eV on Fe)", "starting_structure": "a calculated one from the Open Quantum Materials Database"}, "ground_state": {"method": "r²SCAN+U+rVV10", "program": "dft", "energy_above_hull_meV_per_atom": 24, "magnetic_order": "antiferromagnetic"}, "notes_on_the_results": {"notes": ["Three bands of one spin meet at the valence top, to within 5 meV.", "The magnetic cell is twice as large as the crystal's primitive cell. That folds the bands, so the next band can be the same one, brought from another wavevector."], "on_the_method": {"known_error": "We have no test on magnets or on bands as narrow as its electrons' and holes', whose masses depend strongly on the functional and the U, and whose real carriers often hop as small polarons."}}, "run_times": {"this_property": ["r²SCAN+U+rVV10 single point with band energies, 5 runs (20 atoms, 64 k-points, spin-polarised): from 14 s (bands at 16 k-points) to 1.8 min (bands at 320 k-points) on 16 vCPUs (Intel Xeon), summing to 5.2 min.", "BoltzTraP2, band interpolation and Boltzmann transport (20 atoms, 32 bands, 134 irreducible k-points): 6 s on 4 vCPUs (AMD EPYC).", "Together these used 83 vCPU-minutes."]}}